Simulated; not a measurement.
{"formula": "Ba3Sb2O8", "space_group": "R-3m", "property": "spin–orbit splittings at the band edges", "method": {"name": "r²SCAN with spin–orbit coupling", "program": "dft", "known_error": "In our tests on 11 semiconductors with no atom heavier than tellurium, r²SCAN's split-off energies were typically 5% under the measured ones (in Carrier and Wei, arXiv:cond-mat/0403409), while its gaps are usually too narrow, and its spin splittings have had only one test against measurement (Sakano et al., arXiv:1205.3005)."}, "notes": ["The bands, and so the gap, were made self-consistent with spin–orbit coupling, with no atom moved.", "The crystal has an inversion, which with time reversal keeps every level twofold, so no band's spins are split.", "The remaining notes are on the crystal's structure and ground state.", "The gap in r²SCAN is typically 20 to 30% too narrow, by our tests."], "values": {"r²SCAN_gap_without_the_coupling_eV": 3.63, "r²SCAN_gap_with_the_coupling_eV": 3.62, "valence_top_at": "Γ", "conduction_bottom_at": "Γ", "valence_spin_splitting_meV": 0, "valence_spin_splitting_coefficient_α_eV_Å": 0, "conduction_spin_splitting_meV": 0, "conduction_spin_splitting_coefficient_α_eV_Å": 0}, "structure": {"cell": {"a": 6.07, "c": 21.451}, "sites": [["Ba", "3a", 0, 0, 0], ["Ba", "6c", 0, 0, 0.2004], ["Sb", "6c", 0, 0, 0.4059], ["O", "6c", 0, 0, 0.3186], ["O", "18h", 0.1646, 0.8354, 0.1017]], "relaxed_in": "r²SCAN", "starting_structure": "a calculated one, made by putting other elements into a structure from the Materials Project or the Crystallography Open Database and relaxing it with the learned potential PET-OMat"}, "ground_state": {"method": "r²SCAN", "program": "dft", "energy_above_hull_meV_per_atom": 60, "magnetic_order": "none"}, "notes_on_the_results": {"notes": ["Without the coupling, neither edge is a threefold level that lies clear of the other bands, so no split-off energy is given."]}, "run_times": {"this_property": ["r²SCAN+SOC single point with band energies (13 atoms, 50 k-points, with a search for the band edges over many further k-points): 11 s on 16 vCPUs (AMD EPYC)."]}}